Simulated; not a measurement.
{"formula": "YVO4", "space_group": "I4_1/amd", "property": "relaxed structure and ground state", "method": {"name": "r²SCAN+D4", "program": "dft", "in_general": "The crystal is relaxed with density functional theory in a plane-wave PAW code, using r²SCAN+D4, with spin. That is r²SCAN, a meta-GGA functional, with the D4 correction for dispersion forces. DFT starts from a learned potential's guess (PET-MAD or PET-OMat) where that lies near the starting structure, and from the starting structure too where the guess goes far. A few collinear magnetic orders are tried wherever a moment survives, and the relaxation keeps the starting symmetry unless such an order lowers it. All this is at 0 K, for perfectly ordered crystals, without zero-point energy, spin–orbit coupling or a Hubbard U. D4 adds an attraction between pairs of atoms, whose strength goes by their elements, their numbers of neighbours and their estimated charges, and a term for triples. For many elements the pairs' strength can change abruptly with the number of neighbours, which put steps of up to 40 meV per atom in the energies of their measured crystals as we scaled the cells. Such steps turned up with Be, Na, Mg, K, Ca, Cr, Mn, Fe, Co, Ni, Rb, Sr, Tc, Ru, Pd, In, Sn, Cs, Ba, Eu, Re, Os, Tl and Pb, though seldom with some of them. Smaller ones, of up to about 7 meV per atom, also turned up with some of the other elements, most often Mo and W."}, "values": {"volume_Å3_per_atom": 13.22, "density_g_per_cm3": 4.27, "formation_energy_eV_per_atom": -3.335, "band_gap_eV": 3.35, "least_direct_gap_eV": 3.35, "magnetic_order": "none"}, "structure": {"origin_choice": 2, "cell": {"a": 7.109, "c": 6.276}, "sites": [["Y", "4a", 0, 0.75, 0.125], ["V", "4b", 0, 0.25, 0.375], ["O", "16h", 0, 0.0657, 0.2013]], "relaxed_in": "r²SCAN+D4", "starting_structure": "a measured one from the Crystallography Open Database", "before_relaxation": {"space_group": "I4_1/amd", "origin_choice": 2, "cell": {"a": 7.118, "c": 6.289}, "sites": [["Y", "4a", 0, 0.75, 0.125], ["V", "4b", 0, 0.25, 0.375], ["O", "16h", 0, 0.0658, 0.2008]]}}, "measured": ["Measured at an unlisted temperature: a = 7.118 Å and c = 6.289 Å (Chakoumakos et al., Journal of Solid State Chemistry, 1994; COD 9009764). The relaxed volume is 0.5% smaller. In the measured cell, the relaxed fractional coordinates put every atom within 0.01 Å of its measured place."], "notes_on_the_results": {"notes": ["Relaxed YVO₄: space group I4_1/amd, 12 atoms in the primitive cell, 13.22 Å³ per atom, 4.27 g/cm³", "Neighbours: Y has 8 O (4 at 2.30 and 4 at 2.43 Å) [distorted YO₈ triangular dodecahedron]. V has 4 O at 1.70 Å [VO₄ tetrahedron, angles 100 to 114°]. O has 1 V at 1.70 Å and 2 Y at 2.30 and 2.43 Å. The shortest Y–V distance is 3.14 Å, Y–Y 3.89 Å and V–V 3.89 Å.", "Formation energy: −3.335 eV per atom, from hcp Y (space group P6_3/mmc, ferromagnetic in r²SCAN+D4, unlike the real metal; the moments lower it by about 40 meV per atom), bcc V (space group Im-3m) and O₂ molecules.", "Magnetism: no moments survive from a start with parallel spins.", "Band gap (r²SCAN+D4): 3.35 eV, direct, at Γ."]}, "run_times": {"this_calculation": ["r²SCAN+D4 single point, 2 runs (12 atoms): 6 s (256 k-points) and 23 s (4×4×4 k-mesh, spin-polarised) on 4 vCPUs.", "r²SCAN+D4 relaxation (12 atoms, 4×4×4 k-mesh, 5 steps): 12 s on 4 vCPUs (AMD EPYC).", "r²SCAN+D4 single point with band energies, 3 runs (12 atoms, 4×4×4 k-mesh): from 3 s (bands at 9 k-points) to 16 s (bands at 60 k-points) on 4 vCPUs, summing to 23 s.", "Together these used 4.3 vCPU-minutes."]}}